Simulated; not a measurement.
{"formula": "Y2(CN2)3", "space_group": "C2/m", "property": "pair of antisites", "of": {"defect": "C and N on each other's sites", "charge": 0}, "method": {"name": "r²SCAN supercell, relaxed in a fixed cell", "program": "dft", "known_error": "It wasn't checked against measurement; in seven tests a larger cell changed it by up to 0.34 eV, and may change it by more where the two atoms aren't neighbours or leave their sites."}, "notes": ["Two nearby atoms of unlike elements, from among C and N, were exchanged in a supercell of 66 atoms that repeats every 10.1 Å, and all atoms were relaxed in the fixed cell.", "Only the neutral defect was calculated, though in a crystal with a gap a charged one may cost less.", "An element's sites are numbered in the order in which the structure lists them.", "The remaining notes are on the crystal's structure and ground state.", "The gap in r²SCAN is typically 20 to 30% too narrow, by our tests."], "structure": {"cell": {"a": 14.299, "b": 3.779, "c": 5.22, "beta": 95.95}, "sites": [["Y", "4i", 0.1342, 0, 0.5704], ["C", "2a", 0, 0, 0], ["C", "4i", 0.3284, 0, 0.9057], ["N", "4i", 0.0118, 0, 0.2354], ["N", "4i", 0.31, 0, 0.6682], ["N", "4i", 0.3434, 0, 0.1377]], "relaxed_in": "r²SCAN", "starting_structure": "a calculated one from the Materials Cloud three-dimensional crystals database, as copied in the data set Massive Atomic Diversity"}, "values": {"energy_to_exchange_two_nearby_atoms_eV": 2.8}, "ground_state": {"method": "r²SCAN", "program": "dft", "energy_above_hull_meV_per_atom": 0, "magnetic_order": "none"}, "notes_on_the_results": {"notes": ["The cheapest pair is C2–N3 (1.21 Å), whose exchange takes 2.80 eV.", "The mean distance to the atoms that were nearest to each site goes from 1.22 to 1.22 Å with N on C2's site (1 N and 1 C) and from 1.21 to 1.18 Å with C on N3's site (1 N).", "The crystal's gap in r²SCAN is 2.78 eV, and the swap leaves no level deep in it, and no free electrons or holes.", "A learned potential (PET-OMat) gave DFT its first guesses, and found no other low minimum by pushing the atoms around this pair, leaving aside any in which it goes back. Also relaxed: C1–N1 (1.22 Å), 0.07 eV higher; C2–N2 (1.24 Å), 0.30 eV higher. Further pairs were relaxed only with that potential, which puts C1–N2 (3.60 Å), C1–N3 (3.07 Å), C2–N1 (3.53 Å) and C2–N1 (3.11 Å) higher, though it can misrank them. The relaxation kept any symmetry that the pair has, which may be all that stops its atoms from going back."]}, "run_times": {"this_property": ["The learned potential PET-OMat, relaxations of a supercell with an antisite pair (66 atoms, 7 defect positions): 48 s on 16 vCPUs (Intel Xeon).", "r²SCAN relaxation in a fixed cell, 4 runs (66 atoms, 9 k-points): from 12 s (5 steps) to 25 s (6 steps) on 16 vCPUs (AMD EPYC), summing to 72 s.", "r²SCAN single point, 8 runs (66 atoms): from 15 s (9 k-points, spin-polarised) to 21 s (24 k-points) on 16 vCPUs (AMD EPYC), summing to 2.5 min.", "r²SCAN single point, 2 runs (11 atoms): 9 s (54 k-points) and 17 s (144 k-points) on 4 vCPUs (AMD EPYC).", "Together these used 75 vCPU-minutes.", "Its runs, timed or not, include those on the perfect crystal."]}}